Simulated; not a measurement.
{"series": "Slip in L1₀ FePd", "what_changes": "the fault or slip", "about": "These values are gathered from the members' own records, and the series may have further members that aren't given here. A pair of members is compared in the methods that have both. The methods disagree on it if two put it in opposite orders, each by more than any stated margin, and it's otherwise too close to tell if one is within that margin. Signs are counted likewise. A percentage is null where the mean size is within the margin. Agreement between methods doesn't show that they're right.", "quantities": [{"quantity": "the highest energy on the straight path, in mJ/m²", "methods_and_checks": ["The energy of slip hasn't been checked against measurements."], "members": [{"member": "slip by 1/2[1 -1 0] on (1 1 1)"}, {"member": "slip by 1/2[1 0 -1] on (1 1 1)"}, {"member": "slip by 1/6[1 1 -2] on (1 1 1)"}]}]}